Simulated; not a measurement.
{"formula": "Sc4SnS2", "space_group": "Cmcm", "property": "Mössbauer parameters", "of": {"nucleus": "119Sn"}, "method": {"name": "r²SCAN", "program": "dft", "known_error": "In our tests its isomer shifts missed 27 measured ones by 0.12 mm/s on average, and its splittings were typically a quarter off, and too large for tin(II)."}, "notes": ["The parameters are for atoms at rest. Velocities are for the γ ray of 23.87 keV. The splitting has the sign of eQVzz, for the excited level's tabulated quadrupole moment Q of −132 mb (Stone, IAEA, INDC(NDS)-0833, 2021).", "The isomer shift is against CaSnO₃ or SnO₂, from the density at the nucleus by a straight line that is fitted to the measured shifts of 27 sites. How well it ranks similar crystals hasn't been tested.", "Spin–orbit coupling is left out, which can move the gradients at and beside Sn. In our tests it moved some heavy elements' by next to nothing, and Bi's in Bi₂Se₃ by over half."], "values": {"sites": {"Sn": {"isomer_shift_mm_per_s": 1.85, "quadrupole_splitting_mm_per_s": -0.74, "Vzz_1e21_V_per_m2": 8.17, "asymmetry": 0.75, "Vzz_axis": "along a"}}}, "structure": {"cell": {"a": 3.704, "b": 12.415, "c": 12.493}, "sites": [["Sc", "4a", 0, 0, 0], ["Sc", "4c", 0, 0.4224, 0.25], ["Sc", "8f", 0, 0.2633, 0.6174], ["Sn", "4c", 0, 0.1034, 0.25], ["S", "8f", 0, 0.3659, 0.0565]], "relaxed_in": "r²SCAN", "starting_structure": "a calculated one from the Alexandria database"}, "ground_state": {"method": "r²SCAN", "program": "dft", "energy_above_hull_meV_per_atom": 19, "magnetic_order": "none"}, "notes_on_the_results": {"notes": ["By Löwdin's projections, Sn's valence shell holds 1.46 s and 3.44 p electrons, of which the p orbital along the axis of Vzz holds 1.03 electrons, and the two across it 1.21 each on average. These counts move charge from anions to cations, so they compare only between sites with like neighbours, and to about 0.03 electron. In our tests an imbalance of under 0.2 electron followed the gradient poorly. In a few test crystals an s electron was worth about +3.6 mm/s of shift, and a p electron −0.4."]}, "run_times": {"this_property": ["r²SCAN single point with electric field gradients, 2 runs (14 atoms): 13 s (324 k-points) and 16 s (648 k-points) on 16 vCPUs (AMD EPYC).", "r²SCAN single point (14 atoms, 324 k-points): 18 s on 16 vCPUs (AMD EPYC).", "Together these used 13 vCPU-minutes."]}}